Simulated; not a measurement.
{"formula": "Rb4CePm3S8", "space_group": "R-3m", "property": "refractive index and optical absorption", "method": {"name": "r²SCAN+rVV10 by independent particles, moved to HSE06's gap, without excitons, local fields, phonons or spin–orbit coupling", "program": "our DFT code", "known_error": "We have no test on magnets or with 4f electrons held in the core, and in our tests on 54 other crystals with direct gaps over 1.2 eV, it missed the refractive index measured below the gap by 3% on average."}, "notes": ["Spin–orbit coupling, which is left out, splits a partly filled f shell, and may change the gap and this spectrum markedly.", "The onsets share the error of HSE06's gap. We have no test on such magnets, and in our tests on 44 magnetic insulators of 3d metals HSE06 missed the measured gap by 0.7 eV on average.", "The remaining notes are on the crystal's structure and ground state.", "Pm is calculated as trivalent, with its 4f electrons held in the core, so their moment and levels are left out. Its PAW file is pslibrary's, regenerated with an added f projector that was set by agreement with VASP.", "r²SCAN leaves the 4f electron of trivalent Ce at the Fermi level, which can make an insulator a metal. A partly filled 4f shell has several states in r²SCAN, and a calculation can end in one that is up to 0.1 eV per atom above the lowest.", "Beside the open 4f shell of trivalent Ce, Eu or Yb, the gap in r²SCAN+rVV10 usually opens at the 4f levels, and was 4 to 8 times too narrow in our tests on five oxides.", "r²SCAN+rVV10 can choose the wrong magnetic order, or give one to a crystal that really has none."], "caution": "Some of these results are doubtful; see the notes after them.", "structure": {"cell": {"a": 8.361, "c": 22.866}, "sites": [["Rb", "3a", 0, 0, 0], ["Rb", "9e", 0.5, 0, 0], ["Ce", "3b", 0, 0, 0.5], ["Pm", "9d", 0.5, 0, 0.5], ["S", "6c", 0, 0, 0.2329], ["S", "18h", 0.1653, 0.8347, 0.1003]], "relaxed_in": "r²SCAN+rVV10", "starting_structure": "a calculated one from the Alexandria database"}, "values": {"refractive_index_at_long_wavelengths": 2.0, "electronic_permittivity": 4.0, "refractive_index_at_589_nm": 2.05, "refractive_index_at_589_nm_by_polarisation": {"across c": 2.08, "along c": 1.99}, "birefringence_at_long_wavelengths": 0.083, "birefringence_at_589_nm": 0.095, "abbe_number": 26, "onset_of_direct_absorption_at_1_per_μm_eV": 5.16, "onset_above_band_gap_eV": 2.31, "onset_of_direct_absorption_at_10_per_μm_eV": 5.3, "direct_absorption_at_589_nm_per_μm": 0, "efficiency_of_an_ideal_solar_cell_0.5_μm_thick_by_direct_absorption_percent": 2.4}, "ground_state": {"method": "r²SCAN+rVV10", "program": "our DFT code", "energy_above_hull_meV_per_atom": 0, "magnetic_order_without_the_4f_moments_of_Pm": "ferromagnetic", "kind_of_order_is_decided_in_this_method": false}, "notes_on_the_results": {"notes": ["Every transition is moved up by 2.18 eV, which makes the least direct gap 2.85 eV, as in HSE06. That is also its band gap. The calculated cell is nearly 4 copies of a smaller one, whose bands it folds together, so the least direct gap here may be an indirect gap of that smaller cell.", "The transition across r²SCAN+rVV10's least direct gap, at Γ in this cell's folded zone, is weak: its Kane energy 2|p|²/m is 0.03 eV, as a mean over polarisations (0.04 across c and 0.01 along c). That is summed over the 3 transitions within about 0.03 eV of the lowest. The first transition at that point whose mean Kane energy is 1 eV or more lies 2.32 eV higher.", "Direct absorption that is under 1 per μm, but can still matter in a thick piece, begins at the least direct gap of 2.85 eV.", "Some polarisation reaches 1 per μm at 3.17 eV, but from 3.22 to 5.15 eV none does, and only at 5.16 eV do they all. By axis, it is first reached at 3.17 eV across c and 5.16 eV along c. In between, the strongest absorption falls back to 0.23 per μm, at 3.78 eV.", "Up to 10 eV, the mean ε₂, smoothed by 0.1 eV, has peaks of 5.5 at 6.1 eV and 7.6 at 8.7 eV.", "Sunlight (AM1.5G) offers 2.7 mA/cm² above the band gap of 2.85 eV, of which a film 500 nm thick on a mirror, with no reflection at its front, absorbs 1.0. With only the radiative loss of a perfect absorber with that gap, a film's efficiency would be 2.4%. That is as uncertain as the absorption near the edge.", "The shift exceeds the gap that it corrects, so the strength of the absorption near the edge is uncertain. Where that absorption is strong, the index is uncertain too, even at long wavelengths. In a magnet one shift for all transitions is crude, and those within an ion's own shell, which colour many such crystals, are missing. The 4f electrons of Pm are held in the core, so every transition from or to them is missing, and the real crystal can absorb light below these onsets. r²SCAN+rVV10 misplaces the f levels of Ce, so the transitions from or to them are unreliable.", "A weaker band lies below the main absorption, and the onset at 1 per μm may be either's.", "The remaining notes are on the crystal's structure and ground state.", "The magnetic order is undecided, since the lowest states are too close to rank with confidence. The spins lie 8.4 Å or more apart and hardly couple, so they would be paramagnetic at all but the lowest temperatures."]}, "run_times": {"this_property": ["Our DFT code, HSE06 single point with band energies (16 atoms, 16 k-points, bands at 3 k-points, spin-polarised): 3.7 min on 16 vCPUs (Intel Xeon).", "Our DFT code, r²SCAN+rVV10 single point with independent-particle optics, 2 runs (16 atoms, 128 k-points, spin-polarised): 59 s (1 k-point for the optics, 53 empty bands) and 9.5 min (109 empty bands, k·p interpolation between the k-points) on 16 vCPUs (Intel Xeon).", "Together these used 3.8 vCPU-hours."]}}